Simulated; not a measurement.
{"formula": "Ag2GaSbS4", "space_group": "Pmn2_1", "property": "elastic stiffness", "method": {"name": "r²SCAN, from the stresses under strains of about 1% with the atoms relaxed, at 0 K", "program": "dft", "known_error": "In our tests of r²SCAN on semiconductors and insulators without moments, the bulk modulus was typically 6% from the measured one (167 crystals), and the shear modulus 4%, mostly too high (57)."}, "notes": ["The constants are the independent ones, in Voigt's notation, with x along a and y in the plane of a and b.", "The first three moduli are a polycrystal's, as Hill's means of Reuss's and Voigt's bounds, and they give the sound speeds and the Debye temperature. The hydrostatic bulk modulus is a single crystal's, in the limit of zero pressure. The minimum conductivity is Cahill's estimate of what vibrations alone would carry in the same solid fully disordered, at high temperature, and isn't the crystal's.", "An elastically stable crystal can still have unstable vibrations.", "The values leave out spin–orbit coupling.", "The remaining notes are on the crystal's structure and ground state.", "r²SCAN puts Cu's and Ag's filled d levels too high, so such a compound's gap is typically 0.6 to 1.1 eV too narrow, and can close."], "structure": {"cell": {"a": 9.024, "b": 6.586, "c": 6.236}, "sites": [["Ag", "4b", 0.2443, 0.1884, 0], ["Ga", "2a", 0, 0.3508, 0.4972], ["Sb", "2a", 0, 0.7246, 0.9722], ["S", "2a", 0, 0.3596, 0.8721], ["S", "2a", 0, 0.6798, 0.3718], ["S", "4b", 0.2118, 0.1937, 0.4049]], "relaxed_in": "r²SCAN", "starting_structure": "a calculated one from the Alexandria database"}, "values": {"bulk_modulus_GPa": 47.4, "shear_modulus_GPa": 16.6, "young_modulus_GPa": 44.5, "poisson_ratio": 0.34, "elastically_stable": true, "elastic_constants_GPa": {"C11": 125, "C12": 34.9, "C13": 35.5, "C22": 57.9, "C23": 24.8, "C33": 79.9, "C44": 7.2, "C55": 16.4, "C66": 14.4}, "density_g_per_cm3": 4.8, "hydrostatic_bulk_modulus_GPa": 44.4, "bulk_modulus_bounds_GPa": [44.4, 50.4], "shear_modulus_bounds_GPa": [14.3, 18.8], "universal_anisotropy_index": 1.7, "bulk_over_shear_modulus": 2.86, "young_moduli_along_x_y_z_GPa": [98.2, 45.0, 65.2], "linear_compressibilities_along_x_y_z_per_TPa": [2.32, 12.6, 7.56], "longitudinal_sound_speed_km_per_s": 3.81, "transverse_sound_speed_km_per_s": 1.86, "mean_sound_speed_km_per_s": 2.09, "debye_temperature_K": 218, "minimum_lattice_thermal_conductivity_W_per_m_K": 0.52}, "ground_state": {"method": "r²SCAN", "program": "dft", "energy_above_hull_meV_per_atom": 62, "magnetic_order": "none"}, "run_times": {"this_property": ["r²SCAN relaxation in a fixed cell for the elastic constants, 7 runs (16 atoms, 72 k-points): from 14 s (3 steps) to 54 s (6 steps) on 16 vCPUs (AMD EPYC), summing to 3.8 min."]}}